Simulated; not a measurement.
{"formula": "TlSnSe3", "space_group": "P-1", "property": "orbital make-up of the electronic states", "method": {"name": "r²SCAN+rVV10, with Löwdin's projections of the states", "program": "our DFT code", "known_error": "In our tests on 61 crystals, our DFT code and VASP agreed within 0.05 eV on a centre and 1 point on a share nine times in ten, but another choice of orbitals often changes a share by 10 to 60% of itself, and typically moves a centre by 0.1 eV, or by 0.3 for an early metal's d and 0.7 for a metal's p."}, "notes": ["Our DFT code projects the states on free atoms' orbitals, made orthogonal by Löwdin's method, and our own script averages over energy, so counts and shares are approximate.", "A shell's centre is the mean energy of the middle 80% of its filled states, over all its element's atoms, and its marks are the means around their 10% and 90% points. Its count includes its share of the bonds, so a formally empty shell has one too.", "Energies are from the valence-band top, and states are counted down to −17 eV. A shell may have gaps between its marks, so its centre is a mean and needn't be a level. Weight in a distant band can pull a mark far out, and the centre too.", "The shares of the highest filled and the lowest empty state are means over any states that are degenerate with them. Those within 0.3 eV can differ, since a flatter band nearby can outweigh that state.", "The rest of the states lies in shells that aren't named, such as most elements' outer s, or in no orbital, as between the atoms.", "These states are calculated without spin–orbit coupling, which would split Se 4p, Sn 5p and Tl 6p.", "The remaining notes are on the crystal's structure and ground state.", "Without spin–orbit coupling, a narrow gap in r²SCAN+rVV10 of a compound of Sb, Te, Hg or Tl can be too wide as well as too narrow."], "caution": "The crystal's structure or ground state is in some doubt; see the notes after the results.", "structure": {"cell": {"a": 6.889, "b": 6.429, "c": 8.446, "alpha": 115.3, "beta": 95.05, "gamma": 114.34}, "sites": [["Tl", "2i", 0.1051, 0.1601, 0.3522], ["Sn", "2i", 0.3066, 0.6132, 0.0822], ["Se", "2i", 0.0369, 0.4681, 0.7767], ["Se", "2i", 0.3361, 0.212, 0.0405], ["Se", "2i", 0.4181, -0.056, 0.6043]], "relaxed_in": "r²SCAN+rVV10", "starting_structure": "a calculated one, made by putting other elements into a structure from the Materials Project or the Crystallography Open Database and relaxing it with the learned potential PET-OMat"}, "values": {"filled_shells": {"Tl 6s": {"electrons_per_atom": 1.9, "centre_eV": -4.41, "lower_mark_eV": -5.7, "upper_mark_eV": -1.1}, "Tl 6p": {"electrons_per_atom": 0.9, "centre_eV": null, "lower_mark_eV": null, "upper_mark_eV": -0.9}, "Sn 5s": {"electrons_per_atom": 1.3, "centre_eV": -7.85, "lower_mark_eV": -13.5, "upper_mark_eV": -5.3}, "Sn 5p": {"electrons_per_atom": 2.1, "centre_eV": null, "lower_mark_eV": null, "upper_mark_eV": -1.9}, "Se 4p": {"electrons_per_atom": 4.4, "centre_eV": -2.32, "lower_mark_eV": -5.6, "upper_mark_eV": -0.5}}, "shares_within_0.3_eV_of_the_valence_band_top_percent": {"Se 4p": 92, "Tl 6s": 3, "Tl 6p": 2, "Sn 5p": 1, "the rest": 2}, "shares_within_0.3_eV_of_the_conduction_band_bottom_percent": {"Se 4p": 54, "Sn 5s": 32, "Tl 6p": 5, "Sn 5p": 4, "Tl 6s": 1, "the rest": 5}, "shares_of_the_highest_filled_state_percent": {"Se 4p": 95, "Tl 6s": 4, "the rest": 1}, "shares_of_the_lowest_empty_state_percent": {"Se 4p": 53, "Sn 5s": 33, "Tl 6p": 7, "Sn 5p": 1, "Tl 6s": 1, "the rest": 5}}, "ground_state": {"method": "r²SCAN+rVV10", "program": "our DFT code", "energy_above_hull_meV_per_atom": 30, "magnetic_order": "none"}, "notes_on_the_results": {"notes": ["Part of Tl 6p lies far down, among the s bands, which pull its lower mark down to −13.2 eV, and can pull its centre too, which comes out at −3.90 eV, so neither is given as a value.", "Part of Sn 5p lies far down, among the s bands, which pull its lower mark down to −12.9 eV, and can pull its centre too, which comes out at −5.23 eV, so neither is given as a value.", "The remaining notes are on the crystal's structure and ground state.", "The crystal's relaxation moved far from the starting structure."]}, "run_times": {"this_property": ["Our DFT code, r²SCAN+rVV10 single point with density of states (10 atoms, 100 k-points, 800-point k-mesh for the density of states): 2.0 min on 16 vCPUs (Intel Xeon)."]}}